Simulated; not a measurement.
{"formula": "TiPd9Sb2", "space_group": "P4/mmm", "property": "Mössbauer parameters", "of": {"nucleus": "121Sb"}, "method": {"name": "r²SCAN", "program": "dft", "known_error": "In our tests its isomer shifts missed 16 measured ones by 0.5 mm/s on average, and its quadrupole couplings missed 83 measured ones of various elements, three of them Sb's, by 10% in the median."}, "notes": ["The parameters are for atoms at rest. Velocities are for the γ ray of 37.13 keV. The coupling is eQVzz, for the ground level's tabulated quadrupole moment Q of −543 mb (Stone, IAEA, INDC(NDS)-0833, 2021).", "The isomer shift is against InSb, from the density at the nucleus by a straight line that is fitted to the measured shifts of 16 sites. In our tests that line put InSb itself at +0.47 mm/s, and not at zero. How well it ranks similar crystals hasn't been tested.", "Spin–orbit coupling is left out, which can move the gradients at and beside Sb. In our tests it moved some heavy elements' by next to nothing, and Bi's in Bi₂Se₃ by over half."], "structure": {"cell": {"a": 3.979, "c": 11.937}, "sites": [["Ti", "1a", 0, 0, 0], ["Pd", "1c", 0.5, 0.5, 0], ["Pd", "2e", 0, 0.5, 0.5], ["Pd", "2h", 0.5, 0.5, 0.3294], ["Pd", "4i", 0, 0.5, 0.1569], ["Sb", "2g", 0, 0, 0.331]], "relaxed_in": "r²SCAN", "starting_structure": "a calculated one from the Alexandria database"}, "values": {"sites": {"Sb": {"isomer_shift_mm_per_s": 0.84, "quadrupole_coupling_mm_per_s": -0.9, "Vzz_1e21_V_per_m2": 2.06, "asymmetry": 0, "Vzz_axis": "along c"}}}, "ground_state": {"method": "r²SCAN", "program": "dft", "energy_above_hull_meV_per_atom": 49, "magnetic_order": "none"}, "notes_on_the_results": {"notes": ["By Löwdin's projections, Sb's valence shell holds 1.61 s and 3.21 p electrons, of which the p orbital along the axis of Vzz holds 1.07 electrons, and the two across it 1.07 each on average. These counts move charge from anions to cations, so they compare only between sites with like neighbours, and to about 0.03 electron. In our tests an imbalance of under 0.2 electron followed the gradient poorly. In a few test crystals an s electron was worth about −19 mm/s of shift, and a p electron +1."]}, "run_times": {"this_property": ["r²SCAN single point with electric field gradients (12 atoms, 972 k-points): 12 s on 16 vCPUs (AMD EPYC).", "r²SCAN single point with electric field gradients (12 atoms, 486 k-points): 60 s on 4 vCPUs (Intel Xeon).", "r²SCAN single point (12 atoms, 486 k-points): 44 s on 4 vCPUs (Intel Xeon).", "Together these used 10 vCPU-minutes."]}}